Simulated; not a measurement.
{"formula": "La2Fe2O7", "space_group": "Fd-3m", "property": "plasma frequency and Fermi velocity", "method": {"name": "r²SCAN+U (U = 2.5 eV on Fe)", "program": "The DFT code and BoltzTraP2 26.3.1", "known_error": "In our tests on 28 metals, its plasma frequencies missed the measured ones by 13% in the median and were mostly too high, most of all in the magnets Fe and FeSn, at 1.7 and 2.6 times the measured."}, "notes": ["BoltzTraP2 interpolated the bands from 195 irreducible k-points. The sums over the Fermi surface are at 300 K, without spin–orbit coupling. The plasma frequency is Drude's, unscreened. All electrons are taken to have one mean free path λ, which isn't calculated. Correlations that make electrons heavier are left out.", "These figures depend on the U, and this method can leave a real Mott insulator metallic.", "These are the figures of the magnetic order that is given, and can change much with that order.", "The remaining notes are on the crystal's structure and ground state.", "r²SCAN+U can choose the wrong magnetic order, or give one to a crystal that really has none."], "caution": "The crystal's structure or ground state is in some doubt; see the notes after the results.", "values": {"plasma_frequency_eV": 2.16, "rms_fermi_velocity_1e5_m_per_s": 3.71, "resistivity_times_mean_free_path_1e-16_ohm_m2": 41.3, "spin_polarisation_of_current_percent": 100}, "structure": {"origin_choice": 2, "cell": {"a": 10.389}, "sites": [["La", "16c", 0, 0, 0], ["Fe", "16d", 0.5, 0.5, 0.5], ["O", "8a", 0.125, 0.125, 0.125], ["O", "48f", 0.4265, 0.125, 0.125]], "relaxed_in": "r²SCAN+U (U = 2.5 eV on Fe)", "starting_structure": "a guess, made by putting other elements into another crystal's structure, and relaxing or resizing it with learned potentials"}, "ground_state": {"method": "r²SCAN+U", "program": "dft", "energy_above_hull_meV_per_atom": 135, "magnetic_order": "ferromagnetic"}, "notes_on_the_results": {"notes": ["The mean plasma frequency is 2.16 eV for the majority spin and 0.00 eV for the minority spin, which add in squares. In these sums the two spins have 0.17 and 0.00 states per eV and atom. With one relaxation time, the current's spin polarisation is 100%, in favour of the majority spin.", "The remaining notes are on the crystal's structure and ground state.", "The Fe ions lie on a symmetry axis and, by a rough count from the net moment, may have their d level partly filled, and no run started from a Jahn–Teller distortion that alternates from ion to ion. So r²SCAN+U could have missed a gap that needs such a distortion, or an order of the orbitals or charges.", "The crystal comes out as a metal with its U, which suits insulators: a U favours moments, and an order of charges or orbitals that would open a gap can be missed."]}, "run_times": {"this_property": ["r²SCAN+U single point with band energies, 7 runs (22 atoms, 8×8×8 k-mesh, spin-polarised): from 19 s (bands at 35 k-points) to 87 s (bands at 320 k-points) on 16 vCPUs (AMD EPYC), summing to 5.1 min.", "BoltzTraP2, band interpolation and Boltzmann transport, 4 runs (22 atoms): from 3 s (6 bands, 20 irreducible k-points) to 6 s (7 bands, 195 irreducible k-points) on 4 vCPUs, summing to 15 s.", "Together these used 83 vCPU-minutes."]}}